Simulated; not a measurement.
{"formula": "Zn(IO3)2", "space_group": "P2_1", "property": "Raman spectrum", "method": {"name": "harmonic modes at Γ, from force constants, Born charges and Raman tensors by perturbation theory in r²SCAN, with Placzek's formula for a powder's areas at 532 nm and 300 K, off resonance", "program": "The DFT code, with our own scripts for the modes, their symmetries and their areas", "known_error": "In our tests on 40 insulators, half of 110 measured Raman lines were met within 1.4%, and nine in ten within 7%; the line of largest area was the one that is measured strongest in 8 of 10 crystals (whose spectra we took from memory), and no efficiency was set against a measured one."}, "notes": ["Strongest means of largest area. Widths aren't calculated, and a narrow line may stand taller.", "Only a few kinds of bond are examined in naming a mode's motion, so it may also stretch others.", "Stability away from Γ wasn't calculated.", "The values leave out spin–orbit coupling.", "The remaining notes are on the crystal's structure and ground state.", "The gap in r²SCAN is typically 20 to 30% too narrow, by our tests."], "values": {"lines_allowed_by_symmetry": 51, "strongest_line_cm-1": 768, "strongest_line_percent_of_area": 28, "strongest_line_efficiency_1e-9_per_cm_per_sr": 870, "total_efficiency_1e-9_per_cm_per_sr": 3100, "lines": [{"frequency_cm-1": 60, "symmetry": "A", "area_percent_of_strongest": 9, "kinetic_energy_and_motion": "I 63%, O 33%; shifts IO₃ groups"}, {"frequency_cm-1": 65, "symmetry": "B", "area_percent_of_strongest": 5, "kinetic_energy_and_motion": "O 39%, I 37%, Zn 24%"}, {"frequency_cm-1": 80, "symmetry": "A", "area_percent_of_strongest": 5, "kinetic_energy_and_motion": "I 52%, O 27%, Zn 21%; shifts IO₃ groups"}, {"frequency_cm-1": 81, "symmetry": "B", "area_percent_of_strongest": "<1", "kinetic_energy_and_motion": "I 51%, Zn 31%, O 18%; shifts IO₃ groups"}, {"frequency_cm-1": 101, "symmetry": "A", "area_percent_of_strongest": 1, "kinetic_energy_and_motion": "I 61%, O 27%; shifts IO₃ groups"}, {"frequency_cm-1": 110, "symmetry": "B", "area_percent_of_strongest": 2, "kinetic_energy_and_motion": "I 67%, O 29%; shifts IO₃ groups"}, {"frequency_cm-1": 110, "symmetry": "A", "area_percent_of_strongest": 4, "kinetic_energy_and_motion": "I 49%, O 33%, Zn 18%; shifts IO₃ groups"}, {"frequency_cm-1": 126, "symmetry": "B", "area_percent_of_strongest": 1, "kinetic_energy_and_motion": "I 68%, O 25%; shifts IO₃ groups"}, {"frequency_cm-1": 130, "symmetry": "A", "area_percent_of_strongest": 3, "kinetic_energy_and_motion": "I 63%, O 31%; shifts IO₃ groups"}, {"frequency_cm-1": 143, "symmetry": "A", "area_percent_of_strongest": 3, "kinetic_energy_and_motion": "Zn 44%, O 38%, I 18%"}, {"frequency_cm-1": 148, "symmetry": "A", "area_percent_of_strongest": 2, "kinetic_energy_and_motion": "O 49%, I 36%; turns IO₃ groups"}, {"frequency_cm-1": 149, "symmetry": "B", "area_percent_of_strongest": 3, "kinetic_energy_and_motion": "O 68%, I 27%; turns IO₃ groups"}, {"frequency_cm-1": 154, "symmetry": "B", "area_percent_of_strongest": 5, "kinetic_energy_and_motion": "O 83%; turns IO₃ groups"}, {"frequency_cm-1": 168, "symmetry": "A", "area_percent_of_strongest": 3, "kinetic_energy_and_motion": "O 73%, I 19%; turns IO₃ groups"}, {"frequency_cm-1": 170, "symmetry": "B", "area_percent_of_strongest": 2, "kinetic_energy_and_motion": "O 67%, I 17%, Zn 16%; turns IO₃ groups"}, {"frequency_cm-1": 175, "symmetry": "A", "area_percent_of_strongest": 2, "kinetic_energy_and_motion": "Zn 41%, O 38%, I 21%"}, {"frequency_cm-1": 176, "symmetry": "B", "area_percent_of_strongest": 1, "kinetic_energy_and_motion": "Zn 63%, I 20%, O 16%"}, {"frequency_cm-1": 181, "symmetry": "A", "area_percent_of_strongest": 3, "kinetic_energy_and_motion": "O 43%, Zn 42%"}, {"frequency_cm-1": 188, "symmetry": "A", "area_percent_of_strongest": 10, "kinetic_energy_and_motion": "O 67%, Zn 19%; turns IO₃ groups"}, {"frequency_cm-1": 191, "symmetry": "B", "area_percent_of_strongest": "<1", "kinetic_energy_and_motion": "Zn 54%, I 25%, O 20%"}, {"frequency_cm-1": 205, "symmetry": "B", "area_percent_of_strongest": 1, "kinetic_energy_and_motion": "O 59%, Zn 25%, I 16%"}, {"frequency_cm-1": 213, "symmetry": "A", "area_percent_of_strongest": "<1", "kinetic_energy_and_motion": "O 59%, Zn 30%"}, {"frequency_cm-1": 220, "symmetry": "B", "area_percent_of_strongest": "<1", "kinetic_energy_and_motion": "O 77%, I 18%; turns IO₃ groups"}, {"frequency_cm-1": 231, "symmetry": "B", "area_percent_of_strongest": "<1", "kinetic_energy_and_motion": "O 85%; turns IO₃ groups"}, {"frequency_cm-1": 239, "symmetry": "A", "area_percent_of_strongest": 1, "kinetic_energy_and_motion": "O 91%; turns IO₃ groups"}, {"frequency_cm-1": 240, "symmetry": "B", "area_percent_of_strongest": 2, "kinetic_energy_and_motion": "O 86%; turns IO₃ groups"}, {"frequency_cm-1": 263, "symmetry": "A", "area_percent_of_strongest": 3, "kinetic_energy_and_motion": "O 93%; turns IO₃ groups"}, {"frequency_cm-1": 320, "symmetry": "B", "area_percent_of_strongest": 12, "kinetic_energy_and_motion": "O 86%; bends IO₃ groups"}, {"frequency_cm-1": 321, "symmetry": "A", "area_percent_of_strongest": 17, "kinetic_energy_and_motion": "O 88%; bends IO₃ groups"}, {"frequency_cm-1": 332, "symmetry": "B", "area_percent_of_strongest": 7, "kinetic_energy_and_motion": "O 90%; bends IO₃ groups"}, {"frequency_cm-1": 342, "symmetry": "A", "area_percent_of_strongest": 8, "kinetic_energy_and_motion": "O 94%; bends IO₃ groups"}, {"frequency_cm-1": 346, "symmetry": "A", "area_percent_of_strongest": 8, "kinetic_energy_and_motion": "O 89%; bends IO₃ groups"}, {"frequency_cm-1": 354, "symmetry": "B", "area_percent_of_strongest": 2, "kinetic_energy_and_motion": "O 93%; bends IO₃ groups"}, {"frequency_cm-1": 380, "symmetry": "A", "area_percent_of_strongest": 8, "kinetic_energy_and_motion": "O 94%; bends IO₃ groups"}, {"frequency_cm-1": 381, "symmetry": "B", "area_percent_of_strongest": 10, "kinetic_energy_and_motion": "O 93%; bends IO₃ groups"}, {"frequency_cm-1": 405, "symmetry": "A", "area_percent_of_strongest": 4, "kinetic_energy_and_motion": "O 84%; bends IO₃ groups"}, {"frequency_cm-1": 417, "symmetry": "A", "area_percent_of_strongest": 10, "kinetic_energy_and_motion": "O 90%; bends IO₃ groups"}, {"frequency_cm-1": 419, "symmetry": "B", "area_percent_of_strongest": 10, "kinetic_energy_and_motion": "O 91%; bends IO₃ groups"}, {"frequency_cm-1": 441, "symmetry": "B", "area_percent_of_strongest": 2, "kinetic_energy_and_motion": "O 89%; bends IO₃ groups"}, {"frequency_cm-1": 689, "symmetry": "B", "area_percent_of_strongest": 5, "kinetic_energy_and_motion": "O 88%; stretches I–O antisymmetrically"}, {"frequency_cm-1": 709, "symmetry": "A", "area_percent_of_strongest": 4, "kinetic_energy_and_motion": "O 87%; stretches I–O antisymmetrically"}, {"frequency_cm-1": 715, "symmetry": "B", "area_percent_of_strongest": 16, "kinetic_energy_and_motion": "O 88%; stretches I–O antisymmetrically"}, {"frequency_cm-1": 715, "symmetry": "A", "area_percent_of_strongest": 14, "kinetic_energy_and_motion": "O 88%; stretches I–O antisymmetrically"}, {"frequency_cm-1": 726, "symmetry": "B", "area_percent_of_strongest": 15, "kinetic_energy_and_motion": "O 89%; stretches I–O antisymmetrically"}, {"frequency_cm-1": 731, "symmetry": "A", "area_percent_of_strongest": 1, "kinetic_energy_and_motion": "O 89%; stretches I–O"}, {"frequency_cm-1": 743, "symmetry": "A", "area_percent_of_strongest": 15, "kinetic_energy_and_motion": "O 88%; stretches I–O antisymmetrically"}, {"frequency_cm-1": 768, "symmetry": "A", "area_percent_of_strongest": 100, "kinetic_energy_and_motion": "O 94%; stretches I–O symmetrically"}, {"frequency_cm-1": 776, "symmetry": "B", "area_percent_of_strongest": 6, "kinetic_energy_and_motion": "O 93%; stretches I–O symmetrically"}, {"frequency_cm-1": 785, "symmetry": "A", "area_percent_of_strongest": 2, "kinetic_energy_and_motion": "O 92%; stretches I–O"}, {"frequency_cm-1": 794, "symmetry": "B", "area_percent_of_strongest": 2, "kinetic_energy_and_motion": "O 92%; stretches I–O"}, {"frequency_cm-1": 818, "symmetry": "B", "area_percent_of_strongest": 4, "kinetic_energy_and_motion": "O 89%; stretches I–O"}], "optical_modes_by_where_symmetry_allows_them": {"Raman and infrared": "26A + 25B"}, "mean_electronic_permittivity": 3.88}, "structure": {"cell": {"a": 5.493, "b": 5.176, "c": 9.42, "beta": 90.47}, "sites": [["Zn", "2a", 0.2312, 0, 0.2449], ["I", "2a", 0.2629, 0.433, 0.5669], ["I", "2a", 0.2698, 0.9139, 0.8995], ["O", "2a", 0.0129, 0.769, 0.3751], ["O", "2a", 0.0929, 0.7167, 0.776], ["O", "2a", 0.1507, 0.7902, 0.066], ["O", "2a", 0.338, 0.2219, 0.419], ["O", "2a", 0.4465, 0.2318, 0.1036], ["O", "2a", 0.4704, 0.2828, 0.6948]], "relaxed_in": "r²SCAN", "starting_structure": "a calculated one from the Materials Project"}, "ground_state": {"method": "r²SCAN", "program": "dft", "energy_above_hull_meV_per_atom": 0, "magnetic_order": "none"}, "notes_on_the_results": {"notes": ["In the vibration at 768 cm⁻¹, with the largest move of an atom taken as 0.1 Å, the first-order changes of length include +0.06 to +0.11 Å for I–O (1.82 to 1.83 Å long) and −0.08 to −0.04 Å for Zn–O (2.05 to 2.15 Å long, and changing most at 2.08).", "For the three strongest lines, the sites with at least 15% of the kinetic energy are: O3 (27%) and O4 (18%) in the A line at 768 cm⁻¹; O2 (33%), O3 (26%) and O5 (26%) in the A line at 321 cm⁻¹; O6 (33%), O1 (27%) and O2 (17%) in the B line at 715 cm⁻¹. An element's sites are numbered in the structure's order.", "Polar modes are given at their transverse frequencies, with only the Raman area that is scattered within about 15 cm⁻¹ of those. Their longitudinal and oblique waves scatter at other frequencies, up to 823 cm⁻¹, and are left out of the lines, the total and the shares."]}, "run_times": {"this_property": ["r²SCAN DFPT Γ-point phonons, permittivity and Born charges with their ground state (18 atoms, 36 k-points, further k-points of its own for the field's response): 57 s on 16 vCPUs (AMD EPYC).", "r²SCAN DFPT Raman tensors and χ⁽²⁾ with their ground state (18 atoms, 18 k-points, 48-point k-mesh for the density and further k-points of its own for the field's response): 2.1 min on 16 vCPUs (Intel Xeon).", "Together these used 49 vCPU-minutes."]}}